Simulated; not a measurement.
{"formula": "BaYAuTeSe2", "space_group": "Cmcm", "property": "spin–orbit splittings at the band edges", "method": {"name": "r²SCAN with spin–orbit coupling", "program": "dft", "known_error": "In our tests on 11 semiconductors with no atom heavier than tellurium, r²SCAN's split-off energies were typically 5% under the measured ones (in Carrier and Wei, arXiv:cond-mat/0403409), while its gaps are usually too narrow, and its spin splittings have had only one test against measurement (Sakano et al., arXiv:1205.3005)."}, "notes": ["The bands, and so the gap, were made self-consistent with spin–orbit coupling, with no atom moved.", "The crystal has an inversion, which with time reversal keeps every level twofold, so no band's spins are split.", "Coordinates of k are in the reciprocal axes of the conventional cell.", "The remaining notes are on the crystal's structure and ground state.", "Without spin–orbit coupling, a narrow gap in r²SCAN+rVV10 of a compound of Sb, Te, Hg or Tl can be too wide as well as too narrow."], "caution": "Some of these results are doubtful; see the notes after them.", "structure": {"cell": {"a": 4.258, "b": 14.599, "c": 11.135}, "sites": [["Ba", "4c", 0, 0.2262, 0.25], ["Y", "4a", 0, 0, 0], ["Au", "4c", 0, 0.5312, 0.25], ["Te", "4c", 0, 0.91, 0.25], ["Se", "8f", 0, 0.3692, 0.5547]], "relaxed_in": "r²SCAN+rVV10", "starting_structure": "a calculated one from the Open Quantum Materials Database"}, "values": {"r²SCAN_gap_without_the_coupling_eV": 1.19, "r²SCAN_gap_with_the_coupling_eV": 1.09, "valence_top_at": "Γ", "conduction_bottom_at": "near k = (0, 0.67, 0)", "valence_spin_splitting_meV": 0, "valence_spin_splitting_coefficient_α_eV_Å": 0, "conduction_spin_splitting_meV": 0, "conduction_spin_splitting_coefficient_α_eV_Å": 0}, "ground_state": {"method": "r²SCAN+rVV10", "program": "dft", "energy_above_hull_meV_per_atom": 96, "magnetic_order": "none"}, "notes_on_the_results": {"notes": ["Without the coupling, the valence edge at Γ has three levels within 737 meV. With it, the second pair of levels there lies 280 meV lower than the first, and the third 879 meV lower. The closest fit to one threefold level has a split-off energy of 399 meV. That doesn't count as a value, since levels so far apart may be unrelated, and fit by chance.", "Without the coupling, the conduction edge isn't a threefold level that lies clear of the other bands, so it gets no split-off energy."]}, "run_times": {"this_property": ["r²SCAN single point, 2 runs (12 atoms): 9 s (24 k-points) and 18 s (120 k-points) on 4 vCPUs (AMD EPYC).", "r²SCAN single point with band energies, 4 runs (12 atoms, 24 k-points): from 12 s (bands at 8 k-points) to 26 s (bands at 52 k-points) on 4 vCPUs (AMD EPYC), summing to 72 s.", "r²SCAN+SOC single point with band energies (12 atoms, 24 k-points, with a search for the band edges over many further k-points): 18 s on 16 vCPUs (AMD EPYC).", "Together these used 11 vCPU-minutes."]}}